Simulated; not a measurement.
{"formula": "Nb3Sb2S6", "space_group": "P6_3/mcm", "property": "electric field gradients and quadrupole couplings", "method": {"name": "r²SCAN", "program": "dft", "known_error": "In our tests on 74 crystals, 83 quadrupole couplings of various elements lay typically 10% from the measured ones, and within 25% four times in five, though small ones can be far off."}, "notes": ["The gradients are for atoms at rest. Vzz is the tensor's principal value of largest size. A coupling is the size of eQVzz/h, for the isotope's tabulated quadrupole moment Q (Stone, IAEA, INDC(NDS)-0833, 2021). A site's number counts its element's sites in the structure's order.", "Spin–orbit coupling is left out, which can move the gradients at and beside Sb. In our tests it moved some heavy elements' by next to nothing, and Bi's in Bi₂Se₃ by over half."], "caution": "Some of these results are doubtful; see the notes after them.", "structure": {"cell": {"a": 5.748, "c": 17.086}, "sites": [["Nb", "6g", 0.3263, 0, 0.25], ["Sb", "4d", "1/3", "2/3", 0], ["S", "4e", 0, 0, 0.1566], ["S", "8h", "1/3", "2/3", 0.1598]], "relaxed_in": "r²SCAN", "starting_structure": "a guess, made by putting other elements into another crystal's structure, and relaxing or resizing it with learned potentials"}, "values": {"sites": {"Nb": {"Vzz_1e21_V_per_m2": -5.08, "asymmetry": 0.27, "isotope": "93Nb", "quadrupole_coupling_size_MHz": 39.3, "highest_NQR_line_MHz": 6.52}, "Sb": {"Vzz_1e21_V_per_m2": 28.9, "asymmetry": 0.0, "Vzz_axis": "along c (towards a neighbouring S)", "isotope": "121Sb", "quadrupole_coupling_size_MHz": 379, "highest_NQR_line_MHz": 114}, "S1": {"Vzz_1e21_V_per_m2": -3.11, "asymmetry": 0.0, "isotope": "33S", "quadrupole_coupling_size_MHz": 5.22, "highest_NQR_line_MHz": 2.61}, "S2": {"Vzz_1e21_V_per_m2": 4.1, "asymmetry": 0.0, "isotope": "33S", "quadrupole_coupling_size_MHz": 6.87, "highest_NQR_line_MHz": 3.44}}}, "ground_state": {"method": "r²SCAN", "program": "dft", "energy_above_hull_meV_per_atom": 20, "magnetic_order": "none"}, "notes_on_the_results": {"notes": ["By Löwdin's projections, Sb's p orbital along the axis of Vzz holds 0.71 electrons, and the two across it 1.04 each on average. These counts move charge from anions to cations, so they compare only between sites with like neighbours, and to about 0.03 electron. In our tests such counts followed large changes of a gradient, but not always those of about 10%.", "At Nb, S1 and S2, a coarser mesh of k-points may change the gradient by up to a quarter, or by 0.04 × 10²¹ V/m² where it is small."]}, "run_times": {"this_property": ["r²SCAN single point with electric field gradients, 2 runs (22 atoms): 9 s (484 k-points) and 13 s (243 k-points) on 16 vCPUs.", "r²SCAN single point (22 atoms, 243 k-points): 21 s on 16 vCPUs (Intel Xeon).", "Together these used 11 vCPU-minutes."]}}